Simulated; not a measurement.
{"material": "amorphous Ta₂O₅", "defect": "interstitial Mg", "method": "These results are calculated by density functional theory, in the hybrid HSE06 unless a key names another functional. The film is modelled by 6 periodic cells, with no surface, which were chosen from 8 for a low energy and a wide gap. First the learned potential PET-MAD-S 1.6 quenched them from the melt at about 70 K/ps, with springs to keep hot anions from pairing. r²SCAN then aged each by keeping whichever of over 100 local disturbances lowered it, and r²SCAN+rVV10 relaxed it to zero stress. Plain r²SCAN then relaxed its atoms once more. Each site is a random hollow of a cell. The film only relaxes about the defect, and isn't melted or annealed with it, so an impurity that was there during growth may be bonded otherwise. The search can move the defect by a bond or more, and to another place at each charge. Our plane-wave PAW DFT code relaxed each charge at fixed volume and spin, first in r²SCAN (500 eV) from distorted starts and from the neighbouring charges' structures, and then in HSE06 (450 eV) from the best of those, at Γ. Spin–orbit coupling and zero-point motion are left out. Charged cells have Kumagai and Oba's correction, and vertical levels that of Gake et al., both in our own code, with the film's dielectric constants from perturbation theory in r²SCAN, at Γ in one to three of its cells.", "known_error": "In our tests, mostly on vacancies, H and main-group guests in oxides and nitrides, a site's thermodynamic level in HSE06 moved by 0.05 eV in VASP at the same structures (root mean square), by 0.2 in a cell four times as large, and by 0.2 with 60% more starts, which moved a mean of six sites by 0.1. Most hardly moved, and a few by 1 eV or more. Those starts moved HSE06's vertical levels by 0.4 eV, and formation energies in both HSE06 and r²SCAN by 0.2, apart from two sites in Si₃N₄. Where we compared them, HSE06's gaps of such cells lay from about 1.5 eV under measured ones (SiO₂ and AlN) to about 1 over (Nb₂O₅), so whether a level near an edge is in a real film's gap isn't settled.", "check_against_measurements": "In HSE06, eleven vertical levels in amorphous oxides were 0.9 eV from measured absorption, photoemission and detrapping energies (root mean square), which misses our bar of 0.6, though an absorption also has the attraction that these leave out. The error in a change was 1.2 eV, against 2.1 for predicting none. HSE06's thermodynamic levels in two silicate glasses failed against redox potentials in melts: under 80% of pairs were in order, and changes were worse than predicting none. A melt compensates each charge and these cells don't, and the errors follow the defect's charge, by about 1 eV for each unit.", "definitions": "A level is the Fermi level at which two relaxed charges are equal in energy, whatever barrier lies between them. A vertical level keeps the atoms of its first charge, and has no attraction between electron and hole. Each method's edges are its own highest filled and lowest empty levels of the same cell with nothing added. They can be tail states, and they and the film's own traps can lie on the miscoordinated atoms that a fast quench leaves. U is the level at which a charge gains an electron less that at which it loses one. It is given only at sites where every carrier is on or beside the defect, and the spin on the Mg changes in both steps with no bond between anions made or broken, so its mean needn't be the difference of the mean levels. A carrier counts as spread if under about half of it lies in a sphere of 15 atoms' volume. So small a cell can't hold a shallow, hydrogen-like state. A state with no unpaired electron is spin-restricted. Each method has its own state of each charge, which is the lowest that it found, except that one with a spread carrier has to be 0.7 eV lower to count, and one with a carrier trapped elsewhere 0.5 eV. Charges that weren't tried can be lower, as the film itself can trap further carriers. A bond is any contact within 0.45 Å of the covalent radii's sum that no third atom bridges at over 80°. Formation energies have the Fermi level at the method's own valence edge, and exchange atoms with hcp Mg. They leave out what the glass itself gained, where undoing the defect shows a gain. If the Mg held all the change, its formal valence would be the charge. An atom's spin or share is that in its Voronoi cell.", "charges_tried": ["+2", "+1", "0"], "site": "5 of 6", "place_angstrom": [6.65, 6.96, 4.26], "the_host_cells_atoms_by_number_of_bonds_in_r2scan": {"O": {"2": 46, "3": 28, "4": 1}, "Ta": {"5": 4, "6": 22, "7": 4}}, "structure_before_relaxing_made_from_the_r2scan_host": {"lattice_angstrom": [[11.188, -0.169, 0.145], [-0.169, 11.082, -0.002], [0.145, -0.003, 11.201]], "positions_angstrom": {"O1": [6.1, 0.51, 3.44], "O2": [3.11, 2.19, 7.35], "O3": [4.38, 4.87, 0.02], "O4": [6.13, 5.09, 5.58], "O5": [0.82, 10.47, 2.0], "O6": [4.6, 9.61, 4.82], "O7": [9.09, 10.78, 1.97], "O8": [0.57, 0.98, 8.39], "O9": [0.73, 4.13, 7.54], "O10": [9.71, 7.68, 3.4], "O11": [3.5, 2.63, 1.59], "O12": [9.59, 8.35, 9.29], "O13": [4.01, 9.97, 1.25], "O14": [8.76, 10.92, 9.41], "O15": [4.6, 9.09, 10.07], "O16": [3.33, 5.51, 2.93], "O17": [3.1, 0.1, 9.02], "O18": [5.71, 1.5, 1.23], "O19": [4.59, 2.23, 10.13], "O20": [6.05, 4.83, 8.09], "O21": [6.39, 0.8, 9.21], "O22": [9.71, 0.14, 6.88], "O23": [9.81, 6.3, 5.38], "O24": [10.11, 3.0, 6.06], "O25": [3.86, 6.84, 5.2], "O26": [0.37, 4.98, 4.87], "O27": [10.15, 3.55, 3.37], "O28": [6.95, 10.17, 12.5], "O29": [2.79, 3.98, 9.33], "O30": [-0.03, 6.55, 7.56], "O31": [8.14, 2.35, 8.05], "O32": [9.14, 8.61, 0.85], "O33": [0.93, 9.66, 8.52], "O34": [7.57, 3.11, 5.21], "O35": [7.09, 9.66, 7.77], "O36": [0.01, 6.6, 10.35], "O37": [0.49, 1.55, 3.14], "O38": [0.89, 6.17, 2.88], "O39": [8.79, 1.08, 3.94], "O40": [1.52, 7.44, 5.15], "O41": [5.89, 5.18, 2.36], "O42": [2.36, 9.25, 3.44], "O43": [8.45, 7.59, 7.0], "O44": [1.82, 1.86, 10.88], "O45": [2.09, 7.64, 9.39], "O46": [1.74, 10.23, 5.74], "O47": [2.69, 7.3, 1.06], "O48": [7.92, 6.28, 9.79], "O49": [4.79, 10.83, 7.16], "O50": [7.19, 0.45, 6.14], "O51": [6.9, 3.79, 10.48], "O52": [0.43, 8.21, 1.3], "O53": [1.65, 4.66, 0.56], "O54": [2.71, 4.32, 5.5], "O55": [5.72, 6.98, 11.16], "O56": [10.16, 5.57, 1.59], "O57": [7.99, 1.14, 0.3], "O58": [3.09, 0.8, 3.71], "O59": [7.5, 2.82, 2.52], "O60": [0.53, 1.07, 5.44], "O61": [8.24, 5.35, 3.58], "O62": [7.25, 9.03, 10.39], "O63": [5.06, 3.07, 3.88], "O64": [3.33, 8.65, 7.23], "O65": [7.87, 9.23, 5.02], "O66": [10.68, -0.37, -0.19], "O67": [5.18, 7.85, 2.11], "O68": [5.91, 7.12, 8.54], "O69": [3.61, 5.64, 7.52], "O70": [5.64, 2.48, 7.24], "O71": [10.62, 9.77, 4.23], "O72": [2.04, 9.85, 10.88], "O73": [10.64, 8.9, 6.71], "O74": [8.71, 4.79, 7.34], "O75": [5.92, 7.94, 6.22], "Ta76": [8.67, 10.23, 11.2], "Ta77": [4.54, 1.67, 2.87], "Ta78": [6.48, 2.0, 10.72], "Ta79": [6.83, 4.14, 3.71], "Ta80": [2.9, 3.38, -0.1], "Ta81": [3.0, 8.69, 5.35], "Ta82": [2.57, 3.99, 7.44], "Ta83": [1.21, 0.3, 10.06], "Ta84": [7.77, 7.99, 8.67], "Ta85": [10.18, 5.46, 3.55], "Ta86": [0.65, 6.26, 0.85], "Ta87": [8.11, 0.46, 7.83], "Ta88": [3.06, 9.19, 9.05], "Ta89": [5.53, 8.94, 0.55], "Ta90": [11.35, 10.69, 7.07], "Ta91": [5.21, 6.3, 6.72], "Ta92": [6.24, 5.57, 9.9], "Ta93": [4.51, 6.12, 1.58], "Ta94": [7.18, 3.6, 6.96], "Ta95": [10.26, 9.18, 2.29], "Ta96": [4.57, 1.22, 8.19], "Ta97": [10.3, 2.02, 4.45], "Ta98": [7.61, 0.88, 2.38], "Ta99": [10.47, 4.8, 6.7], "Ta100": [0.14, 7.77, 8.89], "Ta101": [9.44, 8.26, 5.37], "Ta102": [1.36, 0.01, 3.9], "Ta103": [2.2, 5.79, 4.43], "Ta104": [6.16, 9.85, 5.91], "Ta105": [2.3, 9.15, 1.49], "Mg106": [6.65, 6.96, 4.26]}}, "gap_in_hse06_ev": 4.89, "gap_in_r2scan_ev": 3.77, "levels": [{"charges": "+2/+1", "above_valence_edge_in_hse06_ev": 4.49, "below_conduction_edge_in_hse06_ev": 0.39, "above_valence_edge_in_r2scan_ev": 3.6, "notes_on_hse06": ["Here a carrier lies mainly on the film's atoms beyond the defect's first neighbours at charge +1, in a trap that the film has anyway or that the defect made."]}, {"charges": "+1/0", "above_valence_edge_in_hse06_ev": 4.46, "below_conduction_edge_in_hse06_ev": 0.43, "above_valence_edge_in_r2scan_ev": 3.67, "notes_on_hse06": ["Here a carrier lies mainly on the film's atoms beyond the defect's first neighbours at charge +1 and 0, in a trap that the film has anyway or that the defect made."]}, {"charges": "+2/0", "above_valence_edge_in_hse06_ev": 4.48, "below_conduction_edge_in_hse06_ev": 0.41, "above_valence_edge_in_r2scan_ev": 3.63, "notes_on_hse06": ["Here a carrier lies mainly on the film's atoms beyond the defect's first neighbours at charge 0, in a trap that the film has anyway or that the defect made."]}], "states_in_hse06": [{"charge": "+2", "unpaired_electrons": 0, "lowest_of_the_charges_tried_at_fermi_levels": "below 4.48 eV", "formation_energy_in_r2scan_ev": -8.79, "correction_included_in_hse06_ev": 0.54, "bonds_of_the_added_Mg": "O at 1.91, O at 1.98, O at 2.02, O at 2.02, O at 2.25 Å", "unpaired_electrons_tried_in_either_method": [0], "starts": {"HSE06": 1, "r²SCAN": 9}, "largest_force_ev_per_angstrom": 0.039, "relaxed_positions_of_atoms_that_moved_over_0.15_angstrom": {"O3": [4.45, 4.75, 0.07], "O6": [4.56, 9.55, 4.69], "O12": [9.52, 7.96, 9.42], "O14": [8.52, 10.35, 9.25], "O19": [4.52, 2.08, 10.16], "O35": [6.86, 9.73, 7.64], "O43": [8.45, 7.74, 7.0], "O48": [7.82, 5.98, 10.41], "O49": [4.74, 10.96, 6.89], "O51": [6.79, 3.62, 10.38], "O55": [5.42, 6.95, 11.08], "O56": [10.18, 5.76, 1.57], "O57": [7.96, 1.0, 0.19], "O62": [7.22, 8.77, 10.55], "O66": [10.55, -0.38, -0.3], "O68": [6.18, 7.14, 8.58], "Ta84": [7.71, 8.31, 8.6], "Ta86": [0.86, 6.28, 0.89], "Ta104": [6.14, 9.87, 5.71], "Mg106": [9.2, 6.73, 0.09]}}, {"charge": "+1", "unpaired_electrons": 1, "carriers": "some trapped elsewhere in the film", "formation_energy_in_r2scan_ev": -5.19, "correction_included_in_hse06_ev": 0.28, "bonds_of_the_added_Mg": "O at 1.91, O at 1.98, O at 2.01, O at 2.01, O at 2.26 Å", "atoms_with_most_spin": [{"atom": "Ta80", "spin": 0.49, "from_the_added_atom_angstrom": 6.1, "bonds": "O at 1.91, O at 1.95, O at 1.98, O at 2.00, O at 2.16, O at 2.19 Å"}, {"atom": "Ta86", "spin": 0.12, "from_the_added_atom_angstrom": 3.1, "bonds": "O at 1.83, O at 1.96, O at 1.98, O at 2.00, O at 2.10, O at 2.10 Å"}], "unpaired_electrons_tried_in_either_method": [1], "starts": {"HSE06": 2, "r²SCAN": 26}, "largest_force_ev_per_angstrom": 0.043, "relaxed_positions_of_atoms_that_moved_over_0.15_angstrom": {"O6": [4.56, 9.55, 4.69], "O12": [9.51, 7.94, 9.42], "O14": [8.55, 10.35, 9.24], "O17": [3.04, 0.04, 8.88], "O19": [4.52, 1.95, 10.1], "O29": [2.94, 3.95, 9.35], "O35": [6.88, 9.73, 7.62], "O48": [7.82, 5.95, 10.46], "O49": [4.76, 10.94, 6.91], "O51": [6.76, 3.6, 10.36], "O55": [5.43, 6.98, 11.08], "O56": [10.17, 5.75, 1.58], "O57": [7.95, 0.99, 0.18], "O62": [7.22, 8.79, 10.54], "O66": [10.55, -0.43, -0.28], "O68": [6.19, 7.14, 8.59], "Ta78": [6.37, 1.86, 10.68], "Ta84": [7.72, 8.32, 8.59], "Ta86": [0.88, 6.27, 0.89], "Ta104": [6.13, 9.88, 5.71], "Mg106": [9.2, 6.72, 0.11]}}, {"charge": "0", "unpaired_electrons": 0, "carriers": "some trapped elsewhere in the film", "lowest_of_the_charges_tried_at_fermi_levels": "above 4.48 eV", "formation_energy_in_r2scan_ev": -1.52, "bonds_of_the_added_Mg": "O at 2.03, O at 2.06, O at 2.08, O at 2.12, O at 2.37 Å", "trapped_pairs": [{"what": "a pair of electrons", "mainly_on": [{"atom": "Ta93", "share": 0.2, "from_the_added_atom_angstrom": 3.7, "bonds": "O at 1.92, O at 1.95, O at 2.01, O at 2.08, O at 2.12, O at 2.14 Å"}, {"atom": "Ta89", "share": 0.19, "from_the_added_atom_angstrom": 3.5, "bonds": "O at 1.95, O at 1.96, O at 2.01, O at 2.02, O at 2.12, O at 2.14 Å"}, {"atom": "Ta105", "share": 0.18, "from_the_added_atom_angstrom": 5.9, "bonds": "O at 1.94, O at 1.96, O at 1.98, O at 2.01, O at 2.18, O at 2.30 Å"}]}], "other_minima": [{"uncorrected_energy_over_this_in_hse06_ev": 0.07, "unpaired_electrons": 0}], "unpaired_electrons_tried_in_either_method": [0, 2], "starts": {"HSE06": 2, "r²SCAN": 44}, "largest_force_ev_per_angstrom": 0.025, "relaxed_positions_of_atoms_that_moved_over_0.15_angstrom": {"O13": [4.11, 10.12, 1.36], "O16": [3.41, 5.85, 3.0], "O32": [9.03, 8.55, 1.01], "O42": [2.46, 9.11, 3.38], "O47": [2.55, 7.05, 0.92], "O48": [7.79, 6.3, 9.92], "O53": [1.5, 4.56, 0.57], "O55": [5.43, 7.0, 10.95], "O56": [10.04, 5.79, 1.64], "O61": [8.16, 5.5, 3.36], "O66": [10.71, -0.61, -0.07], "O67": [6.1, 7.65, 1.91], "Ta93": [4.49, 6.34, 1.48], "Ta95": [10.38, 9.31, 2.25], "Ta105": [2.54, 8.96, 1.45], "Mg106": [8.09, 7.07, 2.03]}}]}